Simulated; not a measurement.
{"formula": "Rb3Sc2Br9", "space_group": "P6_3/mmc", "property": "electric field gradients and quadrupole couplings", "method": {"name": "r²SCAN+rVV10", "program": "dft", "known_error": "In our tests on 74 crystals, 83 quadrupole couplings of various elements lay typically 10% from the measured ones, and within 25% four times in five, though small ones can be far off."}, "notes": ["The gradients are for atoms at rest. Vzz is the tensor's principal value of largest size. A coupling is the size of eQVzz/h, for the isotope's tabulated quadrupole moment Q (Stone, IAEA, INDC(NDS)-0833, 2021). A site's number counts its element's sites in the structure's order.", "The remaining notes are on the crystal's structure and ground state.", "The gap of a halide in r²SCAN+rVV10 is typically 25 to 35% too narrow, by our tests."], "values": {"sites": {"Rb1": {"Vzz_1e21_V_per_m2": -0.67, "asymmetry": 0.0, "isotope": "87Rb", "quadrupole_coupling_size_MHz": 2.17, "highest_NQR_line_MHz": 1.08}, "Rb2": {"Vzz_1e21_V_per_m2": 1.33, "asymmetry": 0.0, "isotope": "87Rb", "quadrupole_coupling_size_MHz": 4.29, "highest_NQR_line_MHz": 2.15}, "Sc": {"Vzz_1e21_V_per_m2": 0.59, "asymmetry": 0.0, "isotope": "45Sc", "quadrupole_coupling_size_MHz": 3.11, "highest_NQR_line_MHz": 0.667}, "Br1": {"Vzz_1e21_V_per_m2": -11.3, "asymmetry": 0.47, "Vzz_axis": "at right angles to c", "isotope": "79Br", "quadrupole_coupling_size_MHz": 84.0, "highest_NQR_line_MHz": 43.5}, "Br2": {"Vzz_1e21_V_per_m2": 6.87, "asymmetry": 0.02, "Vzz_axis": "towards a neighbouring Sc", "isotope": "79Br", "quadrupole_coupling_size_MHz": 51.3, "highest_NQR_line_MHz": 25.7}}}, "structure": {"cell": {"a": 7.469, "c": 18.857}, "sites": [["Rb", "2b", 0, 0, 0.25], ["Rb", "4f", "1/3", "2/3", 0.0724], ["Sc", "4f", "1/3", "2/3", 0.6546], ["Br", "6h", 0.5046, 0.0092, 0.25], ["Br", "12k", 0.1652, 0.3304, 0.5852]], "relaxed_in": "r²SCAN+rVV10", "starting_structure": "a calculated one from the Materials Project"}, "ground_state": {"method": "r²SCAN+rVV10", "program": "dft", "energy_above_hull_meV_per_atom": 0, "magnetic_order": "none"}, "notes_on_the_results": {"notes": ["By Löwdin's projections, Br1's p orbital along the axis of Vzz holds 1.91 electrons, and the two across it 1.81 each on average; Br2's p orbital along the axis of Vzz holds 1.76 electrons, and the two across it 1.88 each on average. These counts move charge from anions to cations, so they compare only between sites with like neighbours, and to about 0.03 electron. In our tests an imbalance of under 0.2 electron followed the gradient poorly."]}, "run_times": {"this_property": ["r²SCAN+rVV10 single point with electric field gradients (28 atoms, 50 k-points): 20 s on 16 vCPUs (Intel Xeon).", "r²SCAN+rVV10 single point (28 atoms, 50 k-points): 22 s on 16 vCPUs (Intel Xeon).", "Together these used 11 vCPU-minutes."]}}